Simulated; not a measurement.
{"formula": "CaMnP2O7", "space_group": "P-1", "property": "surface energy and band edges", "of": {"face": "(1 1 0)", "termination": "2 O, with Mn at 0.31 Å beneath it as cut"}, "method": {"name": "r²SCAN+U (U = 1.7 eV on Mn) on a slab, with HSE06 for the band edges that are marked so", "program": "dft", "known_error": "Magnets with a gap are untested, and on ten faces of other crystals ionisation energies were on average 0.8 eV too low in r²SCAN and 0.4 eV off in HSE06, and up to 1.7 and 1.1 too low. No slab in those tests had a U."}, "notes": ["The slab was started in the crystal's magnetic order, and no other was tried at the face.", "The band edges are the crystal's own, and leave out the face's states in the gap.", "The moments are sizes, for each element's outermost atoms, however deep those lie. Each is within a sphere whose radius is about 0.4 of its atom's shortest bond, so a change in that bond at the face changes the value by that alone.", "The cut parts a slightly buckled plane of atoms, and a face that ends in the whole plane can have very different values.", "With a U, the d or f electrons at a face may have several states, and no other was sought.", "The slab is bare and stoichiometric. A learned potential (PET-OMat) chose its cut and starting positions, from which r²SCAN+U relaxed it, with its middle held. A reconstruction may have been missed.", "The remaining notes are on the crystal's structure and ground state.", "In our tests on oxides of divalent Mn or Ni, the gap in r²SCAN with a U was mostly too narrow, by up to 1.8 eV.", "r²SCAN+U can choose the wrong magnetic order, or give one to a crystal that really has none."], "structure": {"cell": {"a": 6.548, "b": 6.644, "c": 6.606, "alpha": 65.94, "beta": 83.15, "gamma": 87.22}, "sites": [["Ca", "2i", 0.1298, 0.3147, 0.2358], ["Mn", "2i", 0.3497, 0.7332, 0.3951], ["P", "2i", 0.1459, 0.2405, 0.7357], ["P", "2i", 0.3675, 0.8183, 0.864], ["O", "2i", 0.0199, 0.8087, 0.3822], ["O", "2i", 0.0672, 0.3573, 0.8821], ["O", "2i", 0.2366, 0.0162, 0.9017], ["O", "2i", 0.2537, 0.7588, 0.7098], ["O", "2i", 0.322, 0.3612, 0.5554], ["O", "2i", 0.3673, 0.6439, 0.1006], ["O", "2i", 0.4192, 0.0862, 0.2425]], "relaxed_in": "r²SCAN+U (U = 1.7 eV on Mn)", "starting_structure": "a measured one from the Crystallography Open Database", "slab": {"atoms": 220, "thickness_A": 22.2, "surface_cell": {"a": 10.05, "b": 12.33, "gamma": 71.6}}}, "values": {"surface_energy_J_per_m2": 0.44, "ionisation_energy_eV": 6.96, "electron_affinity_eV": 2.19, "ionisation_energy_hse06_eV": 7.68, "electron_affinity_hse06_eV": 1.88, "gap_at_face_eV": 4.45, "filled_surface_states_above_valence_top_eV": 0.32, "tensile_surface_stress_averaged_over_directions_N_per_m": 1.4, "outer_atoms_move_out_from_slab_middle_A": {"O": {"least": -0.09, "greatest": 0.1}}, "moment_within_spheres_of_topmost_atoms_μB": {"Mn": 4.16}, "their_moment_within_spheres_in_the_crystal_μB": {"Mn": 4.3}}, "ground_state": {"method": "r²SCAN+U", "program": "dft", "energy_above_hull_meV_per_atom": 0, "magnetic_order": "antiferromagnetic"}, "notes_on_the_results": {"notes": ["The cut breaks 6.8 Ca–O (2.53 to 2.54 Å) and 6.8 Mn–O (2.20 to 2.26 Å) bonds per nm², besides 3.4 Ca–O (3.19 Å) contacts, for the two new faces together."]}, "run_times": {"this_property": ["The learned potential PET-OMat, first guess at the structure, which DFT may not use (44 atoms): 12 s on 4 vCPUs (Intel Xeon).", "The learned potential PET-OMat, screening and relaxations of candidate slabs, 4 runs: from 2.9 min (at most 96 atoms, 1 face) to 25 min (at most 200 atoms, 10 faces) on 16 vCPUs, summing to 39 min.", "r²SCAN+U relaxation in a fixed cell, 5 runs (spin-polarised, cell with vacuum): from 2.1 min (88 atoms, 4 k-points, 9 steps) to 9.8 min (220 atoms, 4 k-points, 7 steps) on 16 vCPUs (AMD EPYC), summing to 21 min.", "r²SCAN+U relaxation in a fixed cell (88 atoms, 6 k-points, spin-polarised, cell with vacuum, 8 steps): 7 s on one H100 GPU.", "r²SCAN+U single point, 8 runs (spin-polarised, cell with vacuum): from 33 s (88 atoms, 2 k-points) to 5.3 min (220 atoms, 4 k-points) on 16 vCPUs, summing to 16 min.", "r²SCAN+U single point, 3 runs (44 atoms, spin-polarised): from 49 s (32 k-points) to 2.2 min (36 k-points) on 4 vCPUs, summing to 4.2 min.", "r²SCAN+U single point (88 atoms, 8 k-points, spin-polarised, cell with vacuum): 5 s on one H100 GPU.", "r²SCAN+U single point with band energies, 5 runs (spin-polarised): from 10 s (44 atoms, 18 k-points, bands at 1 k-point) to 16 min (220 atoms, 4 k-points, bands at 14 k-points, cell with vacuum) on 16 vCPUs (AMD EPYC), summing to 27 min.", "HSE06 single point with band energies (44 atoms, 12 k-points, bands at 1 k-point, spin-polarised): 78 s on 16 vCPUs (AMD EPYC).", "HSE06 single point, 3 runs (spin-polarised, cell with vacuum): from 19 min (88 atoms, 2 k-points) to 2.9 h (132 atoms, 2 k-points) on 32 vCPUs, summing to 4.2 h.", "Together these used 163 vCPU-hours and 12 s of an H100.", "These runs were for 3 cuts of its faces together."]}}